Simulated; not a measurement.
{"step": "CH3NH* → CH3* + NH*", "face": "IrAl(110)", "about": "Part of a network of reactions for the thermal atomic layer deposition of IrAl on itself. The slab was cut from the crystal at rev-vdW-DF2's lattice (a = 3.006 Å), and is 6.5 Å thick, with its lowest 50% of atoms held and Al and Ir outermost. In rev-vdW-DF2 it had the lowest surface energy, by only 1 to 3%, of 8 endings of 5 low-index faces that aren't polar, each in its smallest cell, at chemical potentials midway between those of the film's equilibria with its two neighbouring solids. In rev-vdW-DF2's tests of this slab with Cl, CO and an adatom, a finer k-mesh than the energies' moved an energy of adsorption by up to 0.04 eV (2.2%), a wider cell (where the site was the same) by 0.02 eV (1.0%), and more held layers by 0.08 eV (4.1%), where the percentages are of those energies' mean size.", "method": "Plane-wave PAW DFT in our DFT code. rev-vdW-DF2 made the structures and vibrations, from starts that learned potentials proposed, and r²SCAN+rVV10, optB88-vdW and RPBE are single points on those structures. optB88-vdW is close kin to rev-vdW-DF2, so their agreement shows little, and RPBE has no dispersion, so it binds large fragments too weakly. A star marks what is adsorbed. Each fragment is alone in its cell on a clean face, where a film that grows is crowded and rough. Energies are electronic, with no zero-point energy unless they say so. The slab is Al32Ir32, with its lowest 32 atoms held, in a cell of 1.02 nm² by 22.5 Å, with a dipole correction. Its k-mesh is 2×2 shifted for structures and 3×3 for energies, which are extrapolated from a Gaussian smearing of 0.2 eV. Each energy had a search for lower electronic states. rev-vdW-DF2's also tested for a magnet, and the other methods have spin only where it found one. Wavenumbers are with the slab held still, so by the reduced mass the stretch of a bond to one of its atoms is too low, by up to about half where that atom is much the lighter. Reactants and products are each at their lowest found, and apart, from runs that aren't among those timed here. Atoms count as bonded within 1.22 times the sum of their covalent radii plus 0.1 Å, and hollows of different stacking aren't told apart.", "search": "The learned potential PET-MAD began 18 scans and 40 guesses with the bonds half made, and refined the lowest, which it also tried at 24 other places. Another learned potential climbed from 32 copies of the lowest tops. DFT tried 3 of the lowest paths, and a lower one may exist. Moves between sites and conformers are taken to be faster than the step. One calculator jumped between all these structures, which is the likely cause of any warning on its trajectory's energy.", "known_errors": ["Against 15 barriers of small molecules on Ru, Rh, Ir and NiAl, derived from measurements (three are those of functionals that match molecular beams, one of them RPBE), the mean absolute error was 0.41 eV (46% of the mean size) in rev-vdW-DF2, 0.50 (55%) in r²SCAN+rVV10, 0.35 (39%) in optB88-vdW and 0.16 (18%) in RPBE. On average rev-vdW-DF2 put the 7 from the gas 0.56 eV (77%) too low, the 5 splittings on the surface 0.29 eV (31%) too low and the 3 recombinations 0.28 eV (22%) too high. In rev-vdW-DF2, 29 differences between them of over 0.2 eV (0.87 on average) were 58% off, and 86% had the right sign. So rev-vdW-DF2 missed our pass mark (0.2 eV and 25%, with differences under 50% off and 85% right in sign). RPBE met it. Trends between faces are barely tested. No measured case had a halogen, a precursor or a large ligand, or was on Mo or a silicide.", "A random 162 steps were searched again on PET-MAD alone, about three times as hard and from another seed. In rev-vdW-DF2 its top was over 0.1 eV lower (about 14% of a typical barrier) in 24, and that much higher in 11. Only 10 of the lower ones were converged saddles that lead to the products, and those were at most 0.5 eV lower.", "As a test of the program alone, VASP made r²SCAN+rVV10 single points on the same structures for 1099 steps of smaller fragments without spin. Its barriers differed from our DFT code's by a mean 0.004 eV (0.6% of their mean size), and by at most 0.03."], "outcome": "The top is a saddle that was converged on DFT's forces, with a negative curvature along its mode. DFT relaxations from its two sides gave the structures before and after it. Those could stop at 0.05 eV/Å, so either may be a shelf and no true minimum.", "top_above_the_reactants_eV": {"rev-vdW-DF2": 1.99, "r²SCAN+rVV10": 2.06, "optB88-vdW": 1.96, "RPBE": 2.11, "range": "0.15 eV, 7% of their mean size (0.10 eV without RPBE)"}, "reaction_energy_eV": {"rev-vdW-DF2": -0.08, "r²SCAN+rVV10": -0.14, "optB88-vdW": -0.11, "RPBE": 0.01, "range": "0.15 eV, of values near zero (0.06 eV without RPBE)", "signs": "too near zero to tell"}, "rates": {"about": "By transition-state theory, at kT/h over the highest in free energy of the top and the two sides, with no tunnelling, diffusion or count of equivalent paths. Where two fragments meet, a constant is per site, and is to be multiplied by both coverages. The adsorbate's atoms vibrate harmonically on a rigid slab, with imaginary modes and those under 50 cm⁻¹ raised to that, which understates the entropy of what is loosely bound.", "°C": [200, 300, 400], "forward": {"rev-vdW-DF2_zero_point_change_to_the_top_eV": -0.14, "rev-vdW-DF2_prefactor_over_the_top_at_300_°C_per_s": "3.5e+13", "log10_rate_constant_per_s": {"rev-vdW-DF2": [-6.2, -2.7, -0.1], "r²SCAN+rVV10": [-7.0, -3.3, -0.7], "optB88-vdW": [-5.9, -2.4, 0.1], "RPBE": [-7.6, -3.8, -1.1], "range": [1.7, 1.4, 1.2], "range_without_RPBE": [1.1, 0.9, 0.8]}}, "backward": {"rev-vdW-DF2_zero_point_change_to_the_top_eV": -0.03, "rev-vdW-DF2_prefactor_over_the_top_at_300_°C_per_s": "3.8e+12", "log10_rate_constant_per_s": {"rev-vdW-DF2": [-9.2, -5.4, -2.7], "r²SCAN+rVV10": [-10.6, -6.5, -3.6], "optB88-vdW": [-9.2, -5.4, -2.7], "RPBE": [-9.6, -5.7, -3.0], "range": [1.4, 1.1, 0.9], "range_without_RPBE": [1.4, 1.1, 0.9]}}}, "in_rev-vdW-DF2": {"apart": {"CH3NH*": "N to 1 Al and 1 Ir", "CH3*": "C to 1 Ir", "NH*": "N to 2 Al and 1 Ir"}, "along_the_path": {"before": {"eV_against_the_top_on_the_structures_mesh": -1.44, "parting_C1–N5_Å": 1.49, "bonded": "N to 2 Al"}, "top": {"eV_against_the_top_on_the_structures_mesh": 0.0, "parting_C1–N5_Å": 2.04, "bonded": "N to 2 Al"}, "after": {"eV_against_the_top_on_the_structures_mesh": -1.98, "parting_C1–N5_Å": 2.99, "bonded": "C to 1 Ir; N to 2 Al and 1 Ir"}}, "at_the_top": {"bonds_to_the_slab_Å": {"N5–Al(s)": [1.95, 1.95]}, "own_bonds_Å": {"C1–H2": 1.09, "C1–H3": 1.09, "C1–H4": 1.1, "N5–H6": 1.03}, "bader_charge_e": -1.0, "bader_charges_e": {"C1": -0.06, "H2": 0.04, "H3": 0.04, "H4": 0.05, "N5": -1.46, "H6": 0.38}, "work_function_eV": {"clean": 5.22, "with_it": 4.53}, "largest_move_of_a_slab_atom_Å": 0.17, "wavenumbers_cm-1": "630i 67 113 217 219 368 430 665 728 811 981 1095 1381 1383 2959 3067 3133 3355", "structure_Å": "C1 0.00 0.00 2.31; H2 -0.31 -0.92 2.80; H3 0.77 0.58 2.82; H4 -0.87 0.62 2.07; N5 1.39 -0.98 1.19; H6 1.76 -1.24 2.11; Al(s) 0.69 -2.36 0.00; Al(s) 2.46 0.14 0.00"}}, "run_times": ["a search for a fragment's poses with the learned potential PET-MAD (70 atoms): 94 s on 16 vCPUs (AMD EPYC).", "a search for a step's saddles with the learned potential PET-MAD (70 atoms): 1,354 s on 16 vCPUs (Intel Xeon).", "rev-vdW-DF2 search for a saddle and its ends in our DFT code, with the learned potential PET-MAD choosing the steps, 2 runs (70 atoms): 227 to 1,512 s each on 16 vCPUs (AMD EPYC).", "rev-vdW-DF2 relaxation of a slab in our DFT code (64 atoms): 18 s on 16 vCPUs (AMD EPYC).", "rev-vdW-DF2 single point on a slab in our DFT code, with a search for lower electronic states, 3 runs (64 to 70 atoms): 18 to 287 s each on 16 vCPUs (AMD EPYC, Intel Xeon).", "r²SCAN+rVV10 single point on a slab in our DFT code, with a search for lower electronic states, 2 runs (64 to 70 atoms): 67 to 103 s each on 16 vCPUs (AMD EPYC).", "optB88-vdW single point on a slab in our DFT code, with a search for lower electronic states, 2 runs (64 to 70 atoms): 24 to 124 s each on 16 vCPUs (AMD EPYC, Intel Xeon).", "RPBE single point on a slab in our DFT code, with a search for lower electronic states, 2 runs (64 to 70 atoms): 18 to 39 s each on 16 vCPUs (AMD EPYC, Intel Xeon).", "searches for saddles and their ends with a learned potential, and not DFT (70 atoms): 5 s on one shared H100.", "rev-vdW-DF2 force constants of an adsorbate by finite differences in our DFT code (70 atoms): 469 s on 16 vCPUs (Intel Xeon)."]}